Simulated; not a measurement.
{"series": "Core levels after adsorption of Si(OEt)4 on hydroxylated amorphous oxides", "what_changes": "the oxide", "about": "These values are gathered from the members' own records, and the series may have further members that aren't given here. A pair of members is compared in the methods that have both. The methods disagree on it if two put it in opposite orders, each by more than any stated margin, and it's otherwise too close to tell if one is within that margin. Signs are counted likewise. A percentage is null where the mean size is within the margin. Agreement between methods doesn't show that they're right.", "quantities": [{"quantity": "Si 2p3/2 binding energy from the clean face's vacuum level, in eV", "methods_and_checks": ["Plane-wave PAW DFT in VASP 6.6.1, as the difference of total energies with and without a core hole, corrected on a surface for the hole's periodic images. Each functional takes the same structure, which r²SCAN+rVV10 in our DFT code relaxed, mostly from a learned potential's proposal. Each element's binding energies are tied to one measured line, so the functionals' agreement on their size shows little, and it's their changes between members that test them. The runs have a frozen core, and on our test molecules r²SCAN's 2p shifts of Al, Si, P and S were on average 6 to 7% larger than all-electron PySCF's, by up to 0.6 eV, and some metals' were off by as large a share or more. A small shift whose initial- and final-state parts nearly cancel can be off by a larger one. A member with unlike atoms of an element gives the sort that its note names. Unless the quantity names an element, that atom can be of another element from one member to the next, as the one that binds comes first. Outside metals each face has its own zero, its vacuum level, so a change of binding energy between faces includes that of their potentials, and spectra wouldn't show it as it stands. Members can differ in their site and coverage, and their own records have the known errors."], "members": [{"member": "amorphous Al₂O₃ with 7.2 OH per nm²", "note": "2p3/2 of Si in Si(OEt)4, bonded to 4 O; its sort is unchecked against measurements", "r²SCAN": 108.3, "HSE06": 108.36, "PBEsol": 108.08}, {"member": "amorphous SiO₂ with 4.1 OH per nm²", "note": "2p3/2 of Si in Si(OEt)4 (which has no bond to the surface), bonded to 4 O; its sort is unchecked against measurements", "r²SCAN": 108.0, "HSE06": 108.04, "PBEsol": 107.81}, {"member": "amorphous InGaZnO₄ with 6.9 OH per nm²", "note": "2p3/2 of Si in Si(OEt)4, bonded to 4 O, and to O of the surface; its own record has a doubt; its sort is unchecked against measurements", "r²SCAN": 106.86, "HSE06": 106.92, "PBEsol": 106.63}, {"member": "amorphous HfO₂ with 6.7 OH per nm²", "note": "2p3/2 of Si in Si(OEt)4, bonded to 4 O, and to O of the surface; its sort is unchecked against measurements", "r²SCAN": 107.6, "HSE06": 107.68, "PBEsol": 107.31}], "agreement": {"margin": 0.1, "all methods": {"on_each_member's_sign": {"agree": 4, "disagree": 0}, "on_each_pair's_order": {"agree": 6, "disagree": 0}}, "HSE06 against r²SCAN": {"on_each_member's_sign": {"agree": 4, "disagree": 0}, "on_each_pair's_order": {"agree": 6, "disagree": 0}, "mean_difference": 0.06, "mean_absolute_difference_as_percent_of_the_mean_size": 0.1, "mean_absolute_difference_in_changes_between_members_as_percent_of_their_mean_size": 2.5}, "PBEsol against r²SCAN": {"on_each_member's_sign": {"agree": 4, "disagree": 0}, "on_each_pair's_order": {"agree": 6, "disagree": 0}, "mean_difference": -0.232, "mean_absolute_difference_as_percent_of_the_mean_size": 0.2, "mean_absolute_difference_in_changes_between_members_as_percent_of_their_mean_size": 6.6}}}, {"quantity": "shift from free Si(OEt)4's Si bonded to 4 O, in eV", "methods_and_checks": ["Plane-wave PAW DFT in VASP 6.6.1, as the difference of total energies with and without a core hole, corrected on a surface for the hole's periodic images. Each functional takes the same structure, which r²SCAN+rVV10 in our DFT code relaxed, mostly from a learned potential's proposal. Each element's binding energies are tied to one measured line, so the functionals' agreement on their size shows little, and it's their changes between members that test them. The runs have a frozen core, and on our test molecules r²SCAN's 2p shifts of Al, Si, P and S were on average 6 to 7% larger than all-electron PySCF's, by up to 0.6 eV, and some metals' were off by as large a share or more. A small shift whose initial- and final-state parts nearly cancel can be off by a larger one. A member with unlike atoms of an element gives the sort that its note names. Unless the quantity names an element, that atom can be of another element from one member to the next, as the one that binds comes first. Outside metals each face has its own zero, its vacuum level, so a change of binding energy between faces includes that of their potentials, and spectra wouldn't show it as it stands. Members can differ in their site and coverage, and their own records have the known errors."], "members": [{"member": "amorphous Al₂O₃ with 7.2 OH per nm²", "note": "2p3/2 of Si in Si(OEt)4, bonded to 4 O; counted from free Si(OEt)4's Si bonded to 4 O; its sort is unchecked against measurements", "r²SCAN": 0.8, "HSE06": 0.81, "PBEsol": 0.73}, {"member": "amorphous SiO₂ with 4.1 OH per nm²", "note": "2p3/2 of Si in Si(OEt)4 (which has no bond to the surface), bonded to 4 O; counted from free Si(OEt)4's Si bonded to 4 O; its sort is unchecked against measurements", "r²SCAN": 0.49, "HSE06": 0.49, "PBEsol": 0.45}, {"member": "amorphous InGaZnO₄ with 6.9 OH per nm²", "note": "2p3/2 of Si in Si(OEt)4, bonded to 4 O, and to O of the surface; counted from free Si(OEt)4's Si bonded to 4 O; its own record has a doubt; its sort is unchecked against measurements", "r²SCAN": -0.64, "HSE06": -0.62, "PBEsol": -0.73}, {"member": "amorphous HfO₂ with 6.7 OH per nm²", "note": "2p3/2 of Si in Si(OEt)4, bonded to 4 O, and to O of the surface; counted from free Si(OEt)4's Si bonded to 4 O; its sort is unchecked against measurements", "r²SCAN": 0.1, "HSE06": 0.13, "PBEsol": -0.05}], "agreement": {"margin": 0.1, "all methods": {"on_each_member's_sign": {"agree": 3, "disagree": 0, "too_close_to_tell": 1}, "on_each_pair's_order": {"agree": 6, "disagree": 0}}, "HSE06 against r²SCAN": {"on_each_member's_sign": {"agree": 3, "disagree": 0, "too_close_to_tell": 1}, "on_each_pair's_order": {"agree": 6, "disagree": 0}, "mean_difference": 0.015, "mean_absolute_difference_as_percent_of_the_mean_size": 3.0, "mean_absolute_difference_in_changes_between_members_as_percent_of_their_mean_size": 2.1}, "PBEsol against r²SCAN": {"on_each_member's_sign": {"agree": 3, "disagree": 0, "too_close_to_tell": 1}, "on_each_pair's_order": {"agree": 6, "disagree": 0}, "mean_difference": -0.0875, "mean_absolute_difference_as_percent_of_the_mean_size": 17.2, "mean_absolute_difference_in_changes_between_members_as_percent_of_their_mean_size": 7.4}}}, {"quantity": "O 1s binding energy from the clean face's vacuum level, in eV", "methods_and_checks": ["Plane-wave PAW DFT in VASP 6.6.1, as the difference of total energies with and without a core hole, corrected on a surface for the hole's periodic images. Each functional takes the same structure, which r²SCAN+rVV10 in our DFT code relaxed, mostly from a learned potential's proposal. Each element's binding energies are tied to one measured line, so the functionals' agreement on their size shows little, and it's their changes between members that test them. The runs have a frozen core, and on our test molecules r²SCAN's 2p shifts of Al, Si, P and S were on average 6 to 7% larger than all-electron PySCF's, by up to 0.6 eV, and some metals' were off by as large a share or more. A small shift whose initial- and final-state parts nearly cancel can be off by a larger one. A member with unlike atoms of an element gives the sort that its note names. Unless the quantity names an element, that atom can be of another element from one member to the next, as the one that binds comes first. Outside metals each face has its own zero, its vacuum level, so a change of binding energy between faces includes that of their potentials, and spectra wouldn't show it as it stands. Members can differ in their site and coverage, and their own records have the known errors."], "members": [{"member": "amorphous Al₂O₃ with 7.2 OH per nm²", "note": "1s of O in Si(OEt)4, bonded to C and Si, and to Al of the surface; its sort is unchecked against measurements", "r²SCAN": 538.61, "HSE06": 538.6, "PBEsol": 538.64}, {"member": "amorphous SiO₂ with 4.1 OH per nm²", "note": "1s of O in Si(OEt)4 (which has no bond to the surface), bonded to C and Si; its sort is unchecked against measurements", "r²SCAN": 537.92, "HSE06": 537.91, "PBEsol": 537.98}, {"member": "amorphous InGaZnO₄ with 6.9 OH per nm²", "note": "1s of O in Si(OEt)4, bonded to C and Si, and to Ga of the surface; its own record has a doubt; its sort is unchecked against measurements", "r²SCAN": 536.53, "HSE06": 536.55, "PBEsol": 536.62}, {"member": "amorphous HfO₂ with 6.7 OH per nm²", "note": "1s of O in Si(OEt)4, bonded to C and Si, and to Hf of the surface; its sort is unchecked against measurements", "r²SCAN": 537.27, "HSE06": 537.29, "PBEsol": 537.29}], "agreement": {"margin": 0.1, "all methods": {"on_each_member's_sign": {"agree": 4, "disagree": 0}, "on_each_pair's_order": {"agree": 6, "disagree": 0}}, "HSE06 against r²SCAN": {"on_each_member's_sign": {"agree": 4, "disagree": 0}, "on_each_pair's_order": {"agree": 6, "disagree": 0}, "mean_difference": 0.005, "mean_absolute_difference_as_percent_of_the_mean_size": 0.0, "mean_absolute_difference_in_changes_between_members_as_percent_of_their_mean_size": 1.7}, "PBEsol against r²SCAN": {"on_each_member's_sign": {"agree": 4, "disagree": 0}, "on_each_pair's_order": {"agree": 6, "disagree": 0}, "mean_difference": 0.05, "mean_absolute_difference_as_percent_of_the_mean_size": 0.0, "mean_absolute_difference_in_changes_between_members_as_percent_of_their_mean_size": 3.5}}}, {"quantity": "shift from free Si(OEt)4's O bonded to C and Si, in eV", "methods_and_checks": ["Plane-wave PAW DFT in VASP 6.6.1, as the difference of total energies with and without a core hole, corrected on a surface for the hole's periodic images. Each functional takes the same structure, which r²SCAN+rVV10 in our DFT code relaxed, mostly from a learned potential's proposal. Each element's binding energies are tied to one measured line, so the functionals' agreement on their size shows little, and it's their changes between members that test them. The runs have a frozen core, and on our test molecules r²SCAN's 2p shifts of Al, Si, P and S were on average 6 to 7% larger than all-electron PySCF's, by up to 0.6 eV, and some metals' were off by as large a share or more. A small shift whose initial- and final-state parts nearly cancel can be off by a larger one. A member with unlike atoms of an element gives the sort that its note names. Unless the quantity names an element, that atom can be of another element from one member to the next, as the one that binds comes first. Outside metals each face has its own zero, its vacuum level, so a change of binding energy between faces includes that of their potentials, and spectra wouldn't show it as it stands. Members can differ in their site and coverage, and their own records have the known errors."], "members": [{"member": "amorphous Al₂O₃ with 7.2 OH per nm²", "note": "1s of O in Si(OEt)4, bonded to C and Si, and to Al of the surface; counted from free Si(OEt)4's O bonded to C and Si; its sort is unchecked against measurements", "r²SCAN": 1.05, "HSE06": 1.06, "PBEsol": 0.98}, {"member": "amorphous SiO₂ with 4.1 OH per nm²", "note": "1s of O in Si(OEt)4 (which has no bond to the surface), bonded to C and Si; counted from free Si(OEt)4's O bonded to C and Si; its sort is unchecked against measurements", "r²SCAN": 0.37, "HSE06": 0.36, "PBEsol": 0.32}, {"member": "amorphous InGaZnO₄ with 6.9 OH per nm²", "note": "1s of O in Si(OEt)4, bonded to C and Si, and to Ga of the surface; counted from free Si(OEt)4's O bonded to C and Si; its own record has a doubt; its sort is unchecked against measurements", "r²SCAN": -1.03, "HSE06": -1.0, "PBEsol": -1.05}, {"member": "amorphous HfO₂ with 6.7 OH per nm²", "note": "1s of O in Si(OEt)4, bonded to C and Si, and to Hf of the surface; counted from free Si(OEt)4's O bonded to C and Si; its sort is unchecked against measurements", "r²SCAN": -0.29, "HSE06": -0.26, "PBEsol": -0.37}], "agreement": {"margin": 0.1, "all methods": {"on_each_member's_sign": {"agree": 4, "disagree": 0}, "on_each_pair's_order": {"agree": 6, "disagree": 0}}, "HSE06 against r²SCAN": {"on_each_member's_sign": {"agree": 4, "disagree": 0}, "on_each_pair's_order": {"agree": 6, "disagree": 0}, "mean_difference": 0.015, "mean_absolute_difference_as_percent_of_the_mean_size": 2.9, "mean_absolute_difference_in_changes_between_members_as_percent_of_their_mean_size": 2.0}, "PBEsol against r²SCAN": {"on_each_member's_sign": {"agree": 4, "disagree": 0}, "on_each_pair's_order": {"agree": 6, "disagree": 0}, "mean_difference": -0.055, "mean_absolute_difference_as_percent_of_the_mean_size": 8.0, "mean_absolute_difference_in_changes_between_members_as_percent_of_their_mean_size": 2.9}}}, {"quantity": "C 1s binding energy from the clean face's vacuum level, in eV", "methods_and_checks": ["Plane-wave PAW DFT in VASP 6.6.1, as the difference of total energies with and without a core hole, corrected on a surface for the hole's periodic images. Each functional takes the same structure, which r²SCAN+rVV10 in our DFT code relaxed, mostly from a learned potential's proposal. Each element's binding energies are tied to one measured line, so the functionals' agreement on their size shows little, and it's their changes between members that test them. The runs have a frozen core, and on our test molecules r²SCAN's 2p shifts of Al, Si, P and S were on average 6 to 7% larger than all-electron PySCF's, by up to 0.6 eV, and some metals' were off by as large a share or more. A small shift whose initial- and final-state parts nearly cancel can be off by a larger one. A member with unlike atoms of an element gives the sort that its note names. Unless the quantity names an element, that atom can be of another element from one member to the next, as the one that binds comes first. Outside metals each face has its own zero, its vacuum level, so a change of binding energy between faces includes that of their potentials, and spectra wouldn't show it as it stands. Members can differ in their site and coverage, and their own records have the known errors."], "members": [{"member": "amorphous Al₂O₃ with 7.2 OH per nm²", "note": "1s of C in Si(OEt)4, bonded to 2 H, O and C; its sort is unchecked against measurements", "r²SCAN": 292.09, "HSE06": 292.16, "PBEsol": 292.01}, {"member": "amorphous SiO₂ with 4.1 OH per nm²", "note": "1s of C in Si(OEt)4 (which has no bond to the surface), bonded to 2 H, O and C; its sort is unchecked against measurements", "r²SCAN": 292.21, "HSE06": 292.26, "PBEsol": 292.16}, {"member": "amorphous InGaZnO₄ with 6.9 OH per nm²", "note": "1s of C in Si(OEt)4, bonded to 2 H, O and C; its own record has a doubt; its sort is unchecked against measurements", "r²SCAN": 290.97, "HSE06": 291.03, "PBEsol": 290.88}, {"member": "amorphous HfO₂ with 6.7 OH per nm²", "note": "1s of C in Si(OEt)4, bonded to 2 H, O and C; its sort is unchecked against measurements", "r²SCAN": 291.13, "HSE06": 291.21, "PBEsol": 291.04}], "agreement": {"margin": 0.1, "all methods": {"on_each_member's_sign": {"agree": 4, "disagree": 0}, "on_each_pair's_order": {"agree": 5, "disagree": 0, "too_close_to_tell": 1}}, "HSE06 against r²SCAN": {"on_each_member's_sign": {"agree": 4, "disagree": 0}, "on_each_pair's_order": {"agree": 5, "disagree": 0, "too_close_to_tell": 1}, "mean_difference": 0.065, "mean_absolute_difference_as_percent_of_the_mean_size": 0.0, "mean_absolute_difference_in_changes_between_members_as_percent_of_their_mean_size": 2.1}, "PBEsol against r²SCAN": {"on_each_member's_sign": {"agree": 4, "disagree": 0}, "on_each_pair's_order": {"agree": 6, "disagree": 0}, "mean_difference": -0.0775, "mean_absolute_difference_as_percent_of_the_mean_size": 0.0, "mean_absolute_difference_in_changes_between_members_as_percent_of_their_mean_size": 2.8}}}, {"quantity": "shift from free Si(OEt)4's C bonded to 2 H, O and C, in eV", "methods_and_checks": ["Plane-wave PAW DFT in VASP 6.6.1, as the difference of total energies with and without a core hole, corrected on a surface for the hole's periodic images. Each functional takes the same structure, which r²SCAN+rVV10 in our DFT code relaxed, mostly from a learned potential's proposal. Each element's binding energies are tied to one measured line, so the functionals' agreement on their size shows little, and it's their changes between members that test them. The runs have a frozen core, and on our test molecules r²SCAN's 2p shifts of Al, Si, P and S were on average 6 to 7% larger than all-electron PySCF's, by up to 0.6 eV, and some metals' were off by as large a share or more. A small shift whose initial- and final-state parts nearly cancel can be off by a larger one. A member with unlike atoms of an element gives the sort that its note names. Unless the quantity names an element, that atom can be of another element from one member to the next, as the one that binds comes first. Outside metals each face has its own zero, its vacuum level, so a change of binding energy between faces includes that of their potentials, and spectra wouldn't show it as it stands. Members can differ in their site and coverage, and their own records have the known errors."], "members": [{"member": "amorphous Al₂O₃ with 7.2 OH per nm²", "note": "1s of C in Si(OEt)4, bonded to 2 H, O and C; counted from free Si(OEt)4's C bonded to 2 H, O and C; its sort is unchecked against measurements", "r²SCAN": 0.09, "HSE06": 0.12, "PBEsol": 0.02}, {"member": "amorphous SiO₂ with 4.1 OH per nm²", "note": "1s of C in Si(OEt)4 (which has no bond to the surface), bonded to 2 H, O and C; counted from free Si(OEt)4's C bonded to 2 H, O and C; its sort is unchecked against measurements", "r²SCAN": 0.22, "HSE06": 0.22, "PBEsol": 0.17}, {"member": "amorphous InGaZnO₄ with 6.9 OH per nm²", "note": "1s of C in Si(OEt)4, bonded to 2 H, O and C; counted from free Si(OEt)4's C bonded to 2 H, O and C; its own record has a doubt; its sort is unchecked against measurements", "r²SCAN": -1.03, "HSE06": -1.01, "PBEsol": -1.11}, {"member": "amorphous HfO₂ with 6.7 OH per nm²", "note": "1s of C in Si(OEt)4, bonded to 2 H, O and C; counted from free Si(OEt)4's C bonded to 2 H, O and C; its sort is unchecked against measurements", "r²SCAN": -0.87, "HSE06": -0.83, "PBEsol": -0.95}], "agreement": {"margin": 0.1, "all methods": {"on_each_member's_sign": {"agree": 3, "disagree": 0, "too_close_to_tell": 1}, "on_each_pair's_order": {"agree": 5, "disagree": 0, "too_close_to_tell": 1}}, "HSE06 against r²SCAN": {"on_each_member's_sign": {"agree": 3, "disagree": 0, "too_close_to_tell": 1}, "on_each_pair's_order": {"agree": 5, "disagree": 0, "too_close_to_tell": 1}, "mean_difference": 0.0225, "mean_absolute_difference_as_percent_of_the_mean_size": 4.1, "mean_absolute_difference_in_changes_between_members_as_percent_of_their_mean_size": 2.8}, "PBEsol against r²SCAN": {"on_each_member's_sign": {"agree": 3, "disagree": 0, "too_close_to_tell": 1}, "on_each_pair's_order": {"agree": 6, "disagree": 0}, "mean_difference": -0.07, "mean_absolute_difference_as_percent_of_the_mean_size": 12.7, "mean_absolute_difference_in_changes_between_members_as_percent_of_their_mean_size": 2.1}}}, {"quantity": "shift from free Si(OEt)4's C bonded to 3 H and C, in eV", "methods_and_checks": ["Plane-wave PAW DFT in VASP 6.6.1, as the difference of total energies with and without a core hole, corrected on a surface for the hole's periodic images. Each functional takes the same structure, which r²SCAN+rVV10 in our DFT code relaxed, mostly from a learned potential's proposal. Each element's binding energies are tied to one measured line, so the functionals' agreement on their size shows little, and it's their changes between members that test them. The runs have a frozen core, and on our test molecules r²SCAN's 2p shifts of Al, Si, P and S were on average 6 to 7% larger than all-electron PySCF's, by up to 0.6 eV, and some metals' were off by as large a share or more. A small shift whose initial- and final-state parts nearly cancel can be off by a larger one. A member with unlike atoms of an element gives the sort that its note names. Unless the quantity names an element, that atom can be of another element from one member to the next, as the one that binds comes first. Outside metals each face has its own zero, its vacuum level, so a change of binding energy between faces includes that of their potentials, and spectra wouldn't show it as it stands. Members can differ in their site and coverage, and their own records have the known errors."], "members": [{"member": "amorphous Al₂O₃ with 7.2 OH per nm²", "note": "1s of C in Si(OEt)4, bonded to 3 H and C; counted from free Si(OEt)4's C bonded to 3 H and C; its sort is unchecked against measurements", "r²SCAN": 0.08, "HSE06": 0.08, "PBEsol": 0.02}, {"member": "amorphous SiO₂ with 4.1 OH per nm²", "note": "1s of C in Si(OEt)4 (which has no bond to the surface), bonded to 3 H and C; counted from free Si(OEt)4's C bonded to 3 H and C; its sort is unchecked against measurements", "r²SCAN": -0.01, "HSE06": -0.01, "PBEsol": -0.04}, {"member": "amorphous InGaZnO₄ with 6.9 OH per nm²", "note": "1s of C in Si(OEt)4, bonded to 3 H and C; counted from free Si(OEt)4's C bonded to 3 H and C; its own record has a doubt; its sort is unchecked against measurements", "r²SCAN": -0.99, "HSE06": -0.95, "PBEsol": -1.07}, {"member": "amorphous HfO₂ with 6.7 OH per nm²", "note": "1s of C in Si(OEt)4, bonded to 3 H and C; counted from free Si(OEt)4's C bonded to 3 H and C; its sort is unchecked against measurements", "r²SCAN": -0.74, "HSE06": -0.7, "PBEsol": -0.81}], "agreement": {"margin": 0.1, "all methods": {"on_each_member's_sign": {"agree": 2, "disagree": 0, "too_close_to_tell": 2}, "on_each_pair's_order": {"agree": 5, "disagree": 0, "too_close_to_tell": 1}}, "HSE06 against r²SCAN": {"on_each_member's_sign": {"agree": 2, "disagree": 0, "too_close_to_tell": 2}, "on_each_pair's_order": {"agree": 5, "disagree": 0, "too_close_to_tell": 1}, "mean_difference": 0.02, "mean_absolute_difference_as_percent_of_the_mean_size": 4.4, "mean_absolute_difference_in_changes_between_members_as_percent_of_their_mean_size": 4.1}, "PBEsol against r²SCAN": {"on_each_member's_sign": {"agree": 2, "disagree": 0, "too_close_to_tell": 2}, "on_each_pair's_order": {"agree": 5, "disagree": 0, "too_close_to_tell": 1}, "mean_difference": -0.06, "mean_absolute_difference_as_percent_of_the_mean_size": 13.2, "mean_absolute_difference_in_changes_between_members_as_percent_of_their_mean_size": 4.1}}}, {"quantity": "shift from the substrate's own line, of a surface atom that the species has changed, in eV", "methods_and_checks": ["Plane-wave PAW DFT in VASP 6.6.1, as the difference of total energies with and without a core hole, corrected on a surface for the hole's periodic images. Each functional takes the same structure, which r²SCAN+rVV10 in our DFT code relaxed, mostly from a learned potential's proposal. Each element's binding energies are tied to one measured line, so the functionals' agreement on their size shows little, and it's their changes between members that test them. The runs have a frozen core, and on our test molecules r²SCAN's 2p shifts of Al, Si, P and S were on average 6 to 7% larger than all-electron PySCF's, by up to 0.6 eV, and some metals' were off by as large a share or more. A small shift whose initial- and final-state parts nearly cancel can be off by a larger one. A member with unlike atoms of an element gives the sort that its note names. Unless the quantity names an element, that atom can be of another element from one member to the next, as the one that binds comes first. Outside metals each face has its own zero, its vacuum level, so a change of binding energy between faces includes that of their potentials, and spectra wouldn't show it as it stands. Members can differ in their site and coverage, and their own records have the known errors."], "members": [{"member": "amorphous Al₂O₃ with 7.2 OH per nm²", "note": "2p3/2 of surface Al bonded to 5 O, and to O of the species; its sort is unchecked against measurements", "r²SCAN": 0.76, "HSE06": 0.78, "PBEsol": 0.73}, {"member": "amorphous InGaZnO₄ with 6.9 OH per nm²", "note": "1s of surface O bonded to Zn and Ga, and to Si of the species; its own record has a doubt; its sort is unchecked against measurements", "r²SCAN": 1.13, "HSE06": 1.12, "PBEsol": 1.11}, {"member": "amorphous HfO₂ with 6.7 OH per nm²", "note": "4f7/2 of surface Hf bonded to 6 O, and to O of the species; its sort is unchecked against measurements", "r²SCAN": 0.46, "HSE06": 0.5, "PBEsol": 0.43}], "agreement": {"margin": 0.1, "all methods": {"on_each_member's_sign": {"agree": 3, "disagree": 0}, "on_each_pair's_order": {"agree": 3, "disagree": 0}}, "HSE06 against r²SCAN": {"on_each_member's_sign": {"agree": 3, "disagree": 0}, "on_each_pair's_order": {"agree": 3, "disagree": 0}, "mean_difference": 0.0167, "mean_absolute_difference_as_percent_of_the_mean_size": 3.0, "mean_absolute_difference_in_changes_between_members_as_percent_of_their_mean_size": 7.5}, "PBEsol against r²SCAN": {"on_each_member's_sign": {"agree": 3, "disagree": 0}, "on_each_pair's_order": {"agree": 3, "disagree": 0}, "mean_difference": -0.0267, "mean_absolute_difference_as_percent_of_the_mean_size": 3.4, "mean_absolute_difference_in_changes_between_members_as_percent_of_their_mean_size": 1.5}}}]}